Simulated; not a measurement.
{"formula": "Ba4SbAsO", "space_group": "I4mm", "property": "infrared spectrum", "method": {"name": "r²SCAN+rVV10, from the harmonic vibrations at Γ and the Born charges, with the response to a field in r²SCAN", "program": "dft", "known_error": "In our tests of r²SCAN on 200 measured infrared and Raman lines of 41 crystals, half of the frequencies were within 1.6% and nine in ten within 7%, soft ones worst, but no intensity was compared with a measurement."}, "notes": ["By symmetry, the optical modes are B1, seen in Raman spectra alone; and 5A1 + 6E, seen in both Raman and infrared spectra.", "Only a few kinds of bond are examined in naming a mode's motion, so it may also stretch others.", "The lines are at their harmonic, transverse frequencies. Stability away from Γ wasn't calculated. Intensities are areas, averaged over directions and for a mole of the formula as it's written. A relative one has the largest as 100, and is null where symmetry forbids the line. Brackets give the direction of the field that is absorbed. Only the main shares of the kinetic energy are given.", "The values leave out spin–orbit coupling.", "The remaining notes are on the crystal's structure and ground state.", "Without spin–orbit coupling, a narrow gap in r²SCAN+rVV10 of a compound of Sb, Te, Hg or Tl can be too wide as well as too narrow.", "With spin–orbit coupling a gap in r²SCAN+rVV10 is usually too narrow, so it needn't be nearer the real one than the gap without."], "values": {"infrared_active_lines": 11, "strongest_line_cm-1": 239, "its_intensity_km_per_mol": 1320, "total_intensity_km_per_mol": 3226, "highest_polar_longitudinal_frequency_cm-1": 288, "lines": [{"frequency_cm-1": 44, "symmetry": "E (⊥ c)", "relative_intensity": 10, "raman_active": true, "kinetic_energy": "Ba 88%"}, {"frequency_cm-1": 55, "symmetry": "B1", "relative_intensity": null, "raman_active": true, "kinetic_energy": "Ba 100%"}, {"frequency_cm-1": 56, "symmetry": "E (⊥ c)", "relative_intensity": 0, "raman_active": true, "kinetic_energy": "Ba 78%, Sb 18%"}, {"frequency_cm-1": 79, "symmetry": "E (⊥ c)", "relative_intensity": 4, "raman_active": true, "kinetic_energy": "Sb 55%, Ba 35%"}, {"frequency_cm-1": 80, "symmetry": "A1 (∥ c)", "relative_intensity": 1, "raman_active": true, "kinetic_energy": "Ba 91%"}, {"frequency_cm-1": 81, "symmetry": "E (⊥ c)", "relative_intensity": 55, "raman_active": true, "kinetic_energy": "As 70%, Ba 27%"}, {"frequency_cm-1": 106, "symmetry": "A1 (∥ c)", "relative_intensity": 22, "raman_active": true, "kinetic_energy": "Sb 70%, Ba 25%"}, {"frequency_cm-1": 107, "symmetry": "E (⊥ c)", "relative_intensity": 5, "raman_active": true, "kinetic_energy": "Ba 90%"}, {"frequency_cm-1": 121, "symmetry": "A1 (∥ c)", "relative_intensity": 0, "raman_active": true, "kinetic_energy": "Ba 80%"}, {"frequency_cm-1": 139, "symmetry": "A1 (∥ c)", "relative_intensity": 11, "raman_active": true, "kinetic_energy": "As 68%, Ba 26%"}, {"frequency_cm-1": 239, "symmetry": "E (⊥ c)", "relative_intensity": 100, "raman_active": true, "kinetic_energy": "O 90%", "motion": "stretches Ba–O"}, {"frequency_cm-1": 258, "symmetry": "A1 (∥ c)", "relative_intensity": 36, "raman_active": true, "kinetic_energy": "O 93%", "motion": "stretches Ba–O"}]}, "structure": {"cell": {"a": 5.152, "c": 18.189}, "sites": [["Ba", "2a", 0, 0, 0], ["Ba", "2a", 0, 0, 0.3555], ["Ba", "4b", 0, 0.5, 0.163], ["Sb", "2a", 0, 0, 0.8051], ["As", "2a", 0, 0, 0.5342], ["O", "2a", 0, 0, 0.1422]], "relaxed_in": "r²SCAN+rVV10", "starting_structure": "a calculated one from the Open Quantum Materials Database"}, "ground_state": {"method": "r²SCAN+rVV10", "program": "dft", "energy_above_hull_meV_per_atom": 0, "magnetic_order": "none"}, "notes_on_the_results": {"notes": ["The Born charges, as means over directions and each element's atoms, are 2.57 for Ba, −3.50 for Sb, −3.62 for As and −3.17 for O."]}, "run_times": {"this_property": ["r²SCAN+rVV10 finite-difference Γ-point phonons with their ground state (7 atoms, 100 k-points): 48 s on 16 vCPUs (AMD EPYC).", "r²SCAN DFPT permittivity and Born charges with their ground state (7 atoms, 100 k-points, 600-point k-mesh for the density and further k-points of its own for the field's response): 65 s on 16 vCPUs (AMD EPYC).", "Together these used 30 vCPU-minutes."]}}